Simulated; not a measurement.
{"formula": "Bi2TeSe2", "space_group": "R-3m", "property": "point defect", "of": {"defect": "F on Te's site"}, "method": {"name": "HSE06 supercell at one k-point, with the atoms held where r²SCAN+rVV10 left them after a search in PBEsol, and corrected for its size", "program": "VASP 6.6.1, with our DFT code for the band gap and the permittivities, and pydefect 0.10.1 for the correction", "known_error": "Twenty donors' levels were 0.13 eV from measured ones on average, but the eight deeper than 0.1 eV were 0.3 off and the worst 1.2."}, "notes": ["Charges from +1 to −1 were calculated, in a supercell of 50 atoms whose images lie 11.2 Å apart. There, at one mean-value k-point, away from Γ, VASP relaxed ten defect structures with PBEsol, and then, with r²SCAN+rVV10, the best at each charge that the defect held. A relaxation stops, often at its first step in the second functional, once it is predicted to gain under 4 meV more in the first or 8 meV in the second, and that gain is counted. One that runs out of steps may have up to 50 meV left. The size correction (after Kumagai and Oba) uses a static permittivity of 16 to 104 by axis.", "Only the nearest neighbours are listed, so longer bonds may be left out.", "The remaining notes are on the crystal's structure and ground state.", "The ground state's two gaps alone don't show whether spin–orbit coupling has inverted the bands.", "Without spin–orbit coupling, the gap in r²SCAN+rVV10 of a compound of Pb, Bi or Po can be far wider than the real one, as it is in PbTe and Bi₂Te₃.", "With spin–orbit coupling a gap in r²SCAN+rVV10 is usually too narrow, unless the bands are inverted, so it needn't be nearer the real one than the gap without."], "caution": "The crystal's structure or ground state is in some doubt; see the notes after the results.", "values": {"host_band_gap_eV": 1.19, "stable_charges": [1, -1], "transition_levels": [{"charges": "+1/-1", "above_valence_band_eV": 0.91, "below_conduction_band_eV": 0.28}]}, "structure": {"cell": {"a": 4.236, "c": 29.873}, "sites": [["Bi", "6c", 0, 0, 0.4043], ["Te", "3a", 0, 0, 0], ["Se", "6c", 0, 0, 0.2122]], "relaxed_in": "r²SCAN+rVV10", "starting_structure": "a calculated one from the Materials Project"}, "ground_state": {"method": "r²SCAN+rVV10", "program": "our DFT code", "energy_above_hull_meV_per_atom": 41, "magnetic_order": "none"}, "notes_on_the_results": {"notes": ["VASP then ran HSE06 on three of the defect's structures and on the perfect cell, with the atoms held. Those are the states that were stable in r²SCAN or might become so, and the hybrid hasn't tested any other charge. The valence-band top is the perfect cell's highest level, moved by r²SCAN's step from its k-point to the true top, and the gap of 1.2 eV is HSE06's by our DFT code. These values leave out spin–orbit coupling, which narrows the ground state's gap by 0.92 eV.", "As the Fermi level rises through the gap, the defect's charge goes from +1 to −1. (+1/−1) lies 0.91 eV above the valence-band top and 0.28 eV below the conduction-band bottom. It takes more than one electron at once (negative U), and there the charge 0 lies 0.23 eV higher.", "Counting from the valence-band top, the study from r²SCAN+rVV10's energies, in the same gap, has (+1/−1) at 0.82 eV.", "At a charge of +1, it has 3 Bi at 2.52 to 2.55 Å, where Te had 6 Bi at 3.24 Å, and lies 1.1 Å off the site. At a charge of −1, it has 3 Bi at 2.50 to 2.53 Å, where Te had 6 Bi at 3.24 Å, and lies 1.3 Å off the site.", "The remaining notes are on the crystal's structure and ground state.", "Another structure of this formula, one from the Materials Project in space group R3m, lies 40 meV per atom below the crystal."]}, "run_times": {"this_property": ["Our DFT code, r²SCAN single point, 2 runs (5 atoms): 6 s (81 k-points) and 6 s (338 k-points) on 4 vCPUs (Intel Xeon).", "Our DFT code, r²SCAN single point with band energies, 4 runs (5 atoms): from 5 s (121 k-points, bands at 4 k-points) to 8 s (81 k-points, bands at 59 k-points) on 4 vCPUs, summing to 26 s.", "Our DFT code, HSE06 single point with band energies (5 atoms, 100 k-points, bands at 7 k-points): 65 s on 16 vCPUs (AMD EPYC).", "Our DFT code, r²SCAN DFPT Γ-point phonons, permittivity and Born charges with their ground state (5 atoms, 200 k-points, 1,350-point k-mesh for the density and further k-points of its own for the field's response): 44 s on 16 vCPUs (AMD EPYC).", "pydefect, finite-size charge corrections, 11 runs: 2 to 3 s each on 4 vCPUs, summing to 25 s.", "Its runs, timed or not, include those on the perfect crystal, and the semilocal search for the defect's structures."]}}